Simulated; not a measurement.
{"formula": "Hf3NbFe8", "space_group": "R3m", "property": "orbital make-up of the electronic states", "method": {"name": "r²SCAN, with Löwdin's projections of the states", "program": "our DFT code", "known_error": "In our tests on 61 crystals, our DFT code and VASP agreed within 0.05 eV on a centre and 1 point on a share nine times in ten, but another choice of orbitals often changes a share by 10 to 60% of itself, and typically moves a centre by 0.1 eV, or by 0.3 for an early metal's d and 0.7 for a metal's p."}, "notes": ["Our DFT code projects the states on free atoms' orbitals, made orthogonal by Löwdin's method, and our own script averages over energy, so counts and shares are approximate.", "A shell's centre is the mean energy of the middle 80% of its filled states, over all its element's atoms, and its marks are the means around their 10% and 90% points. Its count includes its share of the bonds, so a formally empty shell has one too.", "Energies are from the Fermi level, and states are counted down to −12 eV, or −17 for Hf 5d and Nb 4d. A shell may have gaps between its marks, so its centre is a mean and needn't be a level. Weight in a distant band can pull a mark far out, and the centre too.", "Densities of states are of both spins, and are converged to about 5%, except beside narrow peaks and in dips. Those at the Fermi level are averaged over about 0.1 eV, so beside a steep edge they take in its tail.", "The rest of the states lies in shells that aren't named, such as most elements' outer s, or in no orbital, as between the atoms. Most metals' empty p shells aren't projected on, so their neighbours' counts and shares take in part of that weight.", "These states are calculated without spin–orbit coupling, which would split Hf 5d.", "The remaining notes are on the crystal's structure and ground state.", "r²SCAN puts the magnetic metals Cr, Fe and Co too low in energy beside many of their compounds, so one that has been made can seem unstable, most of all where that element is among its competing phases.", "r²SCAN can give a metal moments that are too large, or that the real one lacks, and can choose the wrong order."], "structure": {"cell": {"a": 4.947, "c": 24.235}, "sites": [["Hf", "3a", 0, 0, 0], ["Hf", "3a", 0, 0, 0.1256], ["Hf", "3a", 0, 0, 0.5017], ["Nb", "3a", 0, 0, 0.626], ["Fe", "3a", 0, 0, 0.3132], ["Fe", "3a", 0, 0, 0.8133], ["Fe", "9b", 0.1667, 0.8333, 0.3962], ["Fe", "9b", 0.1667, 0.8333, 0.8971]], "relaxed_in": "r²SCAN", "starting_structure": "a calculated one from the Alexandria database"}, "values": {"filled_shells": {"Hf 5d": {"electrons_per_atom": 3.2, "centre_eV": -2.51, "lower_mark_eV": -4.7, "upper_mark_eV": -0.9}, "Nb 4d": {"electrons_per_atom": 4.3, "centre_eV": -2.56, "lower_mark_eV": -4.7, "upper_mark_eV": -0.8}, "Fe 3d": {"electrons_per_atom": 6.7, "centre_eV": -2.62, "lower_mark_eV": -4.4, "upper_mark_eV": -1.1}}, "states_at_the_fermi_level_per_eV_per_atom": 0.55, "mean_states_per_eV_per_atom_in_ranges_from_the_fermi_level": {"−1.5 to 0 eV": 1.05, "−0.3 to 0 eV": 0.52, "0 to 0.3 eV": 0.63, "0 to 1.5 eV": 1.09}, "shares_at_the_fermi_level_percent": {"Fe 3d": 51, "Hf 5d": 19, "Nb 4d": 14, "the rest": 16}, "states_at_the_fermi_level_per_eV_per_atom_of_its_element": {"Hf 5d": 0.43, "Nb 4d": 0.92, "Fe 3d": 0.43}}, "ground_state": {"method": "r²SCAN", "program": "our DFT code", "energy_above_hull_meV_per_atom": 5, "magnetic_order": "ferrimagnetic"}, "notes_on_the_results": {"notes": ["Within 1.5 eV of the Fermi level the density of states, per eV and atom and averaged over about 0.1 eV, is highest (2.17) at −1.30 eV. Within 1.5 eV of the Fermi level it is lowest (0.30) at −0.60 eV."]}, "run_times": {"this_property": ["Our DFT code, r²SCAN single point with density of states (12 atoms, 9×9×9 k-mesh, 16×16×16 k-mesh for the density of states, spin-polarised): 2.8 min on 16 vCPUs (AMD EPYC)."]}}